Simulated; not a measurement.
{"formula": "LaPd2Bi", "space_group": "P6_3/mmc", "property": "optical response and colour of a metal", "method": {"name": "r²SCAN", "program": "dft", "known_error": "In our tests on 21 metals, its reflectance near 633 nm missed the measured one by 4 percentage points in the median, but by 19 to 28 in copper, TiN and AuAl₂, and in an earlier test by 38 in VN."}, "notes": ["The spectrum is that of independent particles, without local fields or spin–orbit coupling. The free electrons' damping isn't calculated, but taken as 0.1 eV. The transitions between bands are smeared by 0.1 eV, and their lifetimes, which would smooth peaks and dips, are left out.", "A reflectance is a flat surface's at normal incidence, and the colour is that of its mirror reflection in daylight. They and ε are means over polarisations. The film is free-standing and has that mean ε, and the sunlight is AM1.5G. The sphere is far smaller than the wavelength, and a value for a range is a mean over photon energy. The dip is the lowest clear local minimum from 390 to 750 nm, and its place is only rough.", "r²SCAN misplaces the f levels of La, so the transitions from or to them are unreliable.", "The lowest plasmon is taken as the first energy at which ε₁ rises through zero with an ε₂ under 2, or under 5 if that zero is sharp. The strongest peak of energy loss can lie far higher. Over 8 eV ε₁ often grazes zero, so the plasmon can be many eV wide, and another zero could have counted. Its energy hasn't been tested against measurement."], "values": {"unscreened_plasma_energy_of_free_electrons_eV": 3.91, "least_unscreened_plasma_energy_over_polarisations_eV": 3.26, "polarisation_of_plasmon_and_onset": "across c", "lowest_plasmon_eV": 12.18, "interband_onset_eV": null, "reflectance_percent": {"450 nm": 41, "550 nm": 35, "633 nm": 28, "650 nm": 31}, "permittivity_at_633_nm": {"ε1": 2.4, "ε2": 5.9}, "dip_in_reflectance": {"wavelength_nm": 620, "reflectance_percent": 27}, "interband_ε2": {"0.5 eV": 67, "0.75 eV": 53, "1 eV": 23, "1.25 eV": 12, "1.5 eV": 12, "2 eV": 5.7, "3 eV": 13, "5 eV": 9.5}, "colour_CIELAB": {"L*": 65, "a*": -5, "b*": -9, "C*": 10}, "sunlight_absorbed_by_an_opaque_piece_percent": 48, "daylight_through_a_10_nm_film_percent": 43, "width_of_hyperbolic_range_eV": 0.0, "absorption_of_a_small_sphere_in_water_um2_per_um3": {"400 to 700 nm": 15, "700 to 1350 nm": 9.7}, "mean_interband_ε2_from_800_to_2500_nm": 32}, "structure": {"cell": {"a": 4.738, "c": 9.456}, "sites": [["La", "2c", "1/3", "2/3", 0.25], ["Pd", "4f", "1/3", "2/3", 0.5905], ["Bi", "2a", 0, 0, 0]], "relaxed_in": "r²SCAN", "starting_structure": "a calculated one from the Alexandria database"}, "ground_state": {"method": "r²SCAN", "program": "dft", "energy_above_hull_meV_per_atom": 85, "magnetic_order": "none"}, "notes_on_the_results": {"notes": ["The free electrons' plasma energy is 3.91 eV (4.2 across c and 3.3 along c). The plasmon is given for light polarised across c, where the crystal conducts best. That polarisation's ε₁ first rises through zero at 0.45 eV, but with an ε₂ of 86 that is too damped to count as a plasmon. The lowest zero that is sharp, or has little loss, is the plasmon at 12.18 eV.", "Up to 8 eV, the mean ε₂ of the transitions between bands has local peaks of 76 at 0.6 eV and 15 at 3.3 eV. For light polarised across c, the ε₂ of the transitions between bands is already over 1 at 0.3 eV, the lowest energy that is looked at, so no onset is given. A clear window, in which it stays under 1 just above the plasmon, is looked for only where the plasmon lies under 5 eV.", "At 633 nm, depending on the polarisation, it reflects 31% across c and 21% along c, a contrast of 9 points by the unrounded values.", "Between 0.5 and 5 eV, a small sphere of it in water absorbs with its most prominent peak at 1.84 eV, where its cross-section for each volume is 25 μm² per μm³ and ε is −1.1 + 6.9i for the polarisation that absorbs most. By 5 eV that cross-section has risen further, to 50. The sphere's plasmon needs ε₁ near −3.5 and a small ε₂.", "From 4.52 eV to 5.30 eV, ε₁ is negative for one polarisation and positive for another, and that is the widest of several such stretches. But to count as hyperbolic it has to be larger in size than ε₂ in both, and no such range is 0.05 eV wide. Within that stretch it comes nearest at 4.76 eV, where ε is −1.6 + 10i across c and 1.9 + 8.7i along c."]}, "run_times": {"this_property": ["r²SCAN single point with independent-particle optics (8 atoms, 405 k-points, 160 bands, k·p interpolation between the k-points): 2.5 min on 4 vCPUs (Intel Xeon)."]}}